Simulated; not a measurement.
{"formula": "Sc4SnN2S", "space_group": "P-6m2", "property": "Mössbauer parameters", "of": {"nucleus": "119Sn"}, "method": {"name": "r²SCAN", "program": "dft", "known_error": "In our tests its isomer shifts missed 27 measured ones by 0.12 mm/s on average, and its splittings were typically a quarter off, and too large for tin(II)."}, "notes": ["The parameters are for atoms at rest. Velocities are for the γ ray of 23.87 keV. The splitting has the sign of eQVzz, for the excited level's tabulated quadrupole moment Q of −132 mb (Stone, IAEA, INDC(NDS)-0833, 2021).", "The isomer shift is against CaSnO₃ or SnO₂, from the density at the nucleus by a straight line that is fitted to the measured shifts of 27 sites. How well it ranks similar crystals hasn't been tested.", "Spin–orbit coupling is left out, which can move the gradients at and beside Sn. In our tests it moved some heavy elements' by next to nothing, and Bi's in Bi₂Se₃ by over half."], "values": {"sites": {"Sn": {"isomer_shift_mm_per_s": 2.13, "quadrupole_splitting_mm_per_s": 2.76, "Vzz_1e21_V_per_m2": -33.3, "asymmetry": 0, "Vzz_axis": "along c"}}}, "structure": {"cell": {"a": 3.328, "c": 13.057}, "sites": [["Sc", "2g", 0, 0, 0.3653], ["Sc", "2h", "1/3", "2/3", 0.1837], ["Sn", "1a", 0, 0, 0], ["N", "2i", "2/3", "1/3", 0.2743], ["S", "1d", "1/3", "2/3", 0.5]], "relaxed_in": "r²SCAN", "starting_structure": "a calculated one from the Open Quantum Materials Database"}, "ground_state": {"method": "r²SCAN", "program": "dft", "energy_above_hull_meV_per_atom": 45, "magnetic_order": "none"}, "notes_on_the_results": {"notes": ["By Löwdin's projections, Sn's valence shell holds 1.49 s and 2.99 p electrons, of which the p orbital along the axis of Vzz holds 1.32 electrons, and the two across it 0.84 each on average. These counts move charge from anions to cations, so they compare only between sites with like neighbours, and to about 0.03 electron. In our tests such counts followed large changes of a gradient, but not always those of about 10%. In a few test crystals an s electron was worth about +3.6 mm/s of shift, and a p electron −0.4."]}, "run_times": {"this_property": ["r²SCAN single point with electric field gradients (8 atoms, 4,375 k-points): 20 s on 16 vCPUs (AMD EPYC).", "r²SCAN single point with electric field gradients (8 atoms, 1,805 k-points): 25 s on 4 vCPUs (AMD EPYC).", "r²SCAN single point (8 atoms, 900 k-points): 24 s on 4 vCPUs (AMD EPYC).", "Together these used 8.6 vCPU-minutes."]}}